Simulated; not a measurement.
{"material": "amorphous SiO₂/largely crystalline HfO₂ with an oxide layer of 50% Ag and 50% Mg", "family": "dipole layers between amorphous silica and largely crystalline hafnia", "design": {"dopant": "Mg", "codopant": "Ag", "share": 50}, "added_cations_1e14_per_cm2": {"Ag": 3.63, "Mg": 3.63}, "method": "Learned potentials made this structure. NEP89 quenched the two films, and PET-MAD relaxed them, and then, with every mass set to 25 u, melted the middle of the stack at 5000 K, held it at 3200 K for 4.5 ps, cooled it to 1400 K in 9 ps and then to 100 K, and relaxed it. r²SCAN at 500 eV (PAW, Γ point, dipole correction) then relaxed it for up to 12 steps, towards 0.12 eV/Å. Atoms tagged 0 stayed where the potentials put them, and those tagged 2 moved as one body. The undoped stacks' and crystalline oxides' values were calculated beforehand in the DFT code, with the same PAW files. A threshold shift is the vacuum step of a blank, which is the same stack with a layer of HfO₂, less this stack's.", "check_against_measurements": "This method missed its check: for six elements, differences between mean shifts were 0.32 V off, where 0.25 was allowed and predicting no change gives 0.44. That supports a large change's direction, and not its size. The other quantities are unchecked. No measured shift was compared for Ag.", "limits": "There is no silicon channel, gate metal or fixed charge, and the layer was put at the interface by hand. The potentials have no explicit long-range electrostatics. PET-MAD's energies favour large dipoles more than r²SCAN's do, so it probably exaggerates differences between layers. The slab's free faces can set its gap. The melt's height is fixed by an assumed volume for each oxide, which the added thickness mostly repeats.", "note": "This is one small glass. Its step scatters from glass to glass by 0.6 to 1.2 V, depending on the layer, so only the mean of many is a prediction. A state's shares are as the DFT code divides it among the atoms, and another division would give other shares.", "zero_of_the_shifts": "The blank only adds HfO₂ to HfO₂, which should shift nothing, yet its vacuum step lies 0.26 ± 0.05 V from that of the stack with no layer, for an unknown cause. So the zero of these shifts is unsure by about that much, and those from the blank were mostly more negative than the measured ones.", "threshold_shift_of_all_cells_V": {"mean": -0.776, "standard_error": 0.081, "cells": 123, "mean_from_the_stack_with_no_layer": -0.506}, "r2SCAN": {"vacuum_step_hafnia_less_silica_eV": -0.212, "slab_gap_eV": 2.927, "highest_filled_state_shares": {"O": 0.46, "Si": 0.03, "Hf": 0.0, "Ag": 0.51, "Mg": 0.0}, "lowest_empty_state_shares": {"O": 0.5, "Si": 0.08, "Hf": 0.03, "Ag": 0.36, "Mg": 0.02}, "threshold_shift_V": -1.157, "largest_force_left_eV_per_angstrom": 0.104, "dopants": {"Ag": {"effective_coordination_number": 3.27, "oxygen_bond_angstrom": 2.323, "share_of_its_oxygens_on_Si": 1.0, "share_of_its_oxygens_on_Hf": 0.08}, "Mg": {"effective_coordination_number": 4.02, "oxygen_bond_angstrom": 2.037, "share_of_its_oxygens_on_Si": 0.82, "share_of_its_oxygens_on_Hf": 0.65}}, "Si_O_Si_bridges": 33, "oxygens_on_one_Si": 30, "O_O_bonds": 0}, "structure_from_the_learned_potentials": {"cell_angstrom": [10.5, 10.5, 28.0], "elements": "O O Si O O O O Si Si O O Si O O O Si O O Si Si Si O O Si O O O Si O O Si Si O O O O O Si Si O O O Si Si O O Si O O Si O O O O O O O O O Si O Si Si O O O O Si Si O O Si Hf O O O Hf Hf O O O Hf O Hf O Hf Hf O O Hf Hf O O O O Hf O O O O Hf Hf O Hf Hf O O O O O O O O O Hf Hf Hf Hf O O O O O Hf O O Hf O O O O Hf O O O Hf Hf O O O Hf O O O Ag O Ag O O Ag O Mg Mg Ag Mg Mg O O", "tags": "10001011101011000110110111110011001110110101000100010101111001010000100011221212111121222222212221121212211211221112122212211111111212221122122111111111111111", "positions_angstrom": [[1.154, 1.416, 9.572], [0.514, 7.755, 7.911], [7.578, 5.099, 5.949], [5.448, 2.96, 7.304], [9.802, 3.321, 9.416], [6.96, 9.418, 5.732], [4.885, 7.232, 14.007], [0.081, 3.875, 13.394], [2.538, 0.61, 9.33], [1.35, 4.02, 5.365], [9.671, 0.064, 17.297], [0.034, 3.964, 6.349], [9.364, 1.421, 11.198], [4.462, 9.61, 12.437], [3.249, 5.728, 5.595], [6.077, 6.374, 8.203], [7.47, 6.648, 5.376], [10.249, 6.361, 10.024], [10.053, 1.815, 9.719], [3.808, 7.034, 6.359], [3.442, 0.369, 12.35], [7.368, 3.336, 11.749], [5.039, 7.69, 5.531], [8.318, 2.095, 12.286], [6.746, 9.087, 14.676], [9.467, 2.601, 13.424], [5.36, 9.269, 9.932], [5.112, 8.563, 11.367], [6.71, 7.757, 7.636], [0.316, 5.029, 7.541], [6.503, 10.438, 9.645], [9.992, 9.654, 15.928], [4.504, 6.445, 7.733], [2.979, 3.756, 7.436], [4.2, 1.825, 12.584], [3.003, 0.246, 10.804], [10.218, 4.678, 12.047], [4.164, 3.02, 8.26], [6.42, 7.757, 13.828], [5.448, 2.698, 15.264], [4.05, 3.232, 5.113], [2.084, 6.121, 8.998], [5.555, 2.891, 5.697], [6.148, 2.602, 16.727], [9.461, 0.794, 8.543], [3.743, 1.508, 8.669], [9.966, 0.881, 7.014], [6.01, 1.307, 10.376], [0.534, 10.145, 6.701], [2.902, 4.169, 5.845], [2.411, 9.718, 8.441], [6.059, 6.044, 9.74], [6.595, 4.036, 5.185], [9.588, 8.103, 16.076], [0.008, 2.388, 6.737], [7.252, 1.151, 13.033], [7.862, 9.836, 10.188], [2.105, 0.247, 13.244], [4.164, 7.246, 11.214], [0.559, 6.25, 8.552], [9.084, 4.483, 5.784], [3.312, 5.956, 16.199], [1.488, 8.949, 7.355], [4.456, 3.804, 9.676], [8.576, 0.774, 6.204], [6.12, 1.372, 5.522], [6.996, 5.216, 7.485], [7.029, 0.372, 6.458], [0.281, 6.171, 11.611], [2.605, 8.134, 6.469], [6.599, 0.377, 8.083], [6.583, 7.89, 6.012], [8.617, 3.82, 18.629], [3.01, 9.063, 19.2], [6.408, 5.499, 22.879], [1.489, 0.251, 21.073], [1.194, 1.397, 17.478], [2.6, 8.998, 21.355], [4.39, 0.128, 14.854], [9.266, 3.749, 20.875], [2.261, 3.239, 17.147], [3.66, 6.118, 12.886], [7.273, 3.664, 17.166], [3.597, 3.753, 18.562], [3.966, 2.001, 22.844], [0.556, 1.09, 14.133], [0.013, 0.247, 22.461], [4.019, 0.251, 20.879], [9.214, 2.0, 22.835], [2.603, 2.0, 21.364], [7.85, 5.498, 21.352], [9.213, 5.503, 22.831], [6.409, 8.994, 22.88], [2.68, 1.926, 19.233], [1.157, 1.999, 22.887], [5.264, 0.245, 22.464], [4.016, 3.748, 20.88], [5.864, 10.155, 18.343], [3.225, 5.25, 14.735], [6.735, 3.746, 21.073], [0.532, 4.288, 16.576], [5.263, 7.246, 22.458], [7.538, 6.631, 14.034], [5.264, 3.747, 22.465], [7.852, 1.998, 21.357], [9.65, 5.379, 17.504], [8.156, 8.849, 19.056], [1.486, 3.749, 21.074], [2.653, 5.46, 19.269], [6.47, 8.118, 12.174], [9.263, 7.247, 20.868], [6.736, 0.247, 21.07], [0.512, 2.201, 15.773], [3.38, 7.598, 16.559], [5.409, 2.908, 11.304], [0.011, 3.748, 22.463], [4.103, 0.294, 18.792], [2.6, 5.5, 21.358], [1.156, 5.501, 22.881], [9.268, 0.252, 20.873], [4.29, 5.118, 17.177], [4.014, 7.246, 20.874], [6.408, 1.995, 22.884], [7.767, 0.196, 18.298], [7.991, 5.625, 19.293], [0.543, 7.731, 18.561], [6.231, 0.49, 14.677], [2.894, 0.35, 17.229], [10.367, 2.952, 18.102], [1.862, 6.114, 11.99], [9.464, 10.406, 14.557], [0.011, 7.248, 22.455], [7.002, 1.14, 16.513], [1.483, 7.249, 21.063], [3.966, 8.996, 22.83], [7.85, 8.997, 21.35], [2.395, 7.296, 18.478], [1.765, 5.859, 16.802], [6.734, 7.248, 21.062], [1.158, 8.995, 22.88], [9.194, 7.18, 18.659], [9.215, 8.999, 22.825], [3.964, 5.501, 22.835], [1.098, 10.086, 15.713], [8.04, 4.464, 9.521], [5.059, 2.394, 17.974], [8.903, 8.79, 11.729], [4.546, 4.421, 12.493], [10.063, 7.22, 12.621], [7.513, 5.798, 11.854], [7.902, 1.945, 19.212], [3.812, 5.924, 9.682], [3.865, 3.246, 14.119], [9.137, 8.705, 8.888], [9.392, 6.798, 14.521], [3.098, 9.549, 15.751], [10.336, 4.863, 14.688], [1.454, 3.023, 13.487]]}, "structure_after_r2SCAN": {"cell_angstrom": [10.5, 10.5, 28.0], "elements": "O O Si O O O O Si Si O O Si O O O Si O O Si Si Si O O Si O O O Si O O Si Si O O O O O Si Si O O O Si Si O O Si O O Si O O O O O O O O O Si O Si Si O O O O Si Si O O Si Hf O O O Hf Hf O O O Hf O Hf O Hf Hf O O Hf Hf O O O O Hf O O O O Hf Hf O Hf Hf O O O O O O O O O Hf Hf Hf Hf O O O O O Hf O O Hf O O O O Hf O O O Hf Hf O O O Hf O O O Ag O Ag O O Ag O Mg Mg Ag Mg Mg O O", "tags": "10001011101011000110110111110011001110110101000100010101111001010000100011221212111121222222212221121212211211221112122212211111111212221122122111111111111111", "positions_angstrom": [[1.161, 1.42, 9.573], [0.514, 7.755, 7.911], [7.578, 5.099, 5.949], [5.448, 2.96, 7.304], [9.788, 3.314, 9.386], [6.96, 9.418, 5.732], [4.746, 7.196, 13.953], [-0.033, 3.776, 13.288], [2.541, 0.604, 9.331], [1.35, 4.02, 5.365], [9.486, -0.023, 17.131], [0.034, 3.964, 6.349], [9.359, 1.413, 11.176], [4.518, 9.602, 12.374], [3.249, 5.728, 5.595], [6.077, 6.374, 8.203], [7.47, 6.648, 5.376], [10.196, 6.361, 9.988], [10.06, 1.814, 9.707], [3.808, 7.034, 6.359], [3.411, 0.297, 12.347], [7.305, 3.294, 11.667], [5.039, 7.69, 5.531], [8.231, 2.041, 12.216], [6.633, 9.022, 14.615], [9.314, 2.555, 13.386], [5.372, 9.191, 9.879], [5.094, 8.497, 11.316], [6.71, 7.757, 7.636], [0.316, 5.029, 7.541], [6.468, 10.409, 9.633], [9.807, 9.553, 15.777], [4.504, 6.445, 7.733], [2.979, 3.756, 7.436], [4.127, 1.774, 12.563], [2.996, 0.182, 10.788], [10.13, 4.612, 11.952], [4.164, 3.02, 8.26], [6.304, 7.668, 13.808], [5.306, 2.6, 15.115], [4.05, 3.232, 5.113], [2.076, 6.119, 9.008], [5.555, 2.891, 5.697], [5.998, 2.497, 16.577], [9.461, 0.794, 8.543], [3.743, 1.508, 8.669], [9.966, 0.881, 7.014], [5.91, 1.259, 10.345], [0.534, 10.145, 6.701], [2.902, 4.169, 5.845], [2.411, 9.718, 8.441], [6.052, 6.04, 9.738], [6.595, 4.036, 5.185], [9.372, 8.015, 15.983], [0.008, 2.388, 6.737], [7.137, 1.09, 12.899], [7.837, 9.87, 10.219], [2.031, 0.116, 13.168], [4.084, 7.229, 11.171], [0.559, 6.25, 8.552], [9.084, 4.483, 5.784], [3.164, 5.88, 16.086], [1.488, 8.949, 7.355], [4.451, 3.802, 9.663], [8.576, 0.774, 6.204], [6.12, 1.372, 5.522], [6.996, 5.216, 7.485], [7.029, 0.372, 6.458], [0.166, 6.133, 11.591], [2.605, 8.134, 6.469], [6.599, 0.377, 8.083], [6.583, 7.89, 6.012], [8.448, 3.718, 18.464], [2.79, 8.962, 19.019], [6.191, 5.382, 22.693], [1.272, 0.134, 20.887], [1.04, 1.306, 17.354], [2.383, 8.88, 21.168], [4.223, 0.023, 14.725], [9.048, 3.632, 20.688], [2.124, 3.144, 16.988], [3.553, 6.071, 12.823], [7.122, 3.566, 16.99], [3.444, 3.654, 18.418], [3.748, 1.884, 22.657], [0.435, 0.966, 13.994], [-0.204, 0.13, 22.274], [3.802, 0.134, 20.693], [8.997, 1.883, 22.648], [2.386, 1.883, 21.177], [7.632, 5.381, 21.165], [8.995, 5.386, 22.644], [6.192, 8.876, 22.693], [2.482, 1.813, 19.052], [0.939, 1.882, 22.701], [5.047, 0.128, 22.278], [3.799, 3.63, 20.693], [5.67, 10.056, 18.165], [3.088, 5.165, 14.624], [6.518, 3.629, 20.886], [0.397, 4.174, 16.458], [5.046, 7.128, 22.271], [7.374, 6.507, 14.062], [5.046, 3.63, 22.278], [7.634, 1.88, 21.17], [9.496, 5.271, 17.354], [7.942, 8.739, 18.89], [1.269, 3.632, 20.887], [2.423, 5.321, 19.098], [6.42, 7.991, 12.143], [9.046, 7.13, 20.682], [6.519, 0.13, 20.883], [0.408, 2.078, 15.62], [3.208, 7.517, 16.426], [5.35, 2.856, 11.291], [-0.206, 3.631, 22.276], [3.908, 0.168, 18.618], [2.382, 5.383, 21.171], [0.938, 5.384, 22.695], [9.05, 0.135, 20.686], [4.135, 5.04, 17.062], [3.797, 7.129, 20.687], [6.191, 1.878, 22.697], [7.58, 0.087, 18.139], [7.78, 5.512, 19.105], [0.332, 7.622, 18.398], [6.053, 0.409, 14.52], [2.725, 0.256, 17.044], [10.215, 2.841, 17.953], [1.737, 6.119, 11.988], [9.308, 10.294, 14.382], [-0.206, 7.131, 22.268], [6.835, 1.032, 16.353], [1.265, 7.132, 20.876], [3.749, 8.879, 22.643], [7.632, 8.88, 21.163], [2.176, 7.174, 18.343], [1.608, 5.769, 16.661], [6.516, 7.13, 20.876], [0.94, 8.878, 22.693], [8.977, 7.077, 18.469], [8.998, 8.882, 22.638], [3.747, 5.384, 22.648], [0.914, 9.932, 15.55], [8.06, 4.487, 9.514], [4.898, 2.297, 17.809], [8.811, 8.851, 11.851], [4.442, 4.39, 12.406], [9.884, 7.121, 12.612], [7.453, 5.714, 11.869], [7.706, 1.844, 19.033], [3.813, 5.885, 9.657], [3.723, 3.202, 14.043], [9.187, 8.725, 9.019], [9.243, 6.658, 14.498], [2.916, 9.432, 15.597], [10.243, 4.764, 14.575], [1.317, 2.891, 13.327]]}, "run_times": ["melt and quench of 2 cells with the learned potential PET-MAD, 64 runs (158 atoms): 2,712 to 5,168 s each on 4 vCPUs (AMD EPYC, Intel Xeon).", "r²SCAN relaxation, 124 runs (158 atoms): 103 to 993 s each on 16 vCPUs (AMD EPYC, Intel Xeon).", "HSE06 single point, 3 runs (158 atoms): 887 to 1,082 s each on 16 vCPUs (Intel Xeon)."]}